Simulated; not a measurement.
{"material": "amorphous Hf₀.₅Sr₀.₅O₁.₂₉N₀.₁₄ on GaN", "family": "amorphous insulators on GaN and silicon carbide", "design": {"channel": "GaN", "host": "Hf", "guest": "Sr", "share": 0.5, "nitrogen": 0.1}, "what": "one cell of amorphous Hf₀.₅Sr₀.₅O₁.₂₉N₀.₁₄", "formula": "Hf21Sr21N6O54", "method": "Quenched from the melt with the learned potential PET-MAD, which also gave the vibrations, and relaxed with its cell in r²SCAN (our DFT code). The gap with vibrations is from one snapshot, so its difference from the gap at rest is noisy. A gap is at Γ. It passes over one filled level for every 20 anions, and up to as many empty ones that are spread over fewer than ten atoms. The optical permittivity is from r²SCAN in VASP.", "check_against_measurements": {"summary": "Barriers for holes were compared with 18 photoemission values from three groups, mostly of simple oxides on GaN. A change of insulator within one group's values was 0.63 eV off, against 1.03 eV for predicting no change, but among the metal oxides alone it was hardly better than predicting no change. Barriers for electrons failed the same check (1.6 eV off, no better than no change), and oxynitrides, the interface's own dipole and the other properties are unchecked.", "properties": {"barrier for holes": {"bar": "missed, with an error in a change of 0.63 eV, where 0.5 was allowed and predicting no change gives 1.03", "least_change_taken_as_resolved": "0.65 eV"}}, "failed": {"barrier for electrons": "an error in a change of 1.63 eV, against a bar of 0.50 and 1.60 for predicting no change"}}, "known_limit": "Against 12 measured cases on GaN and SiC, ten of this method's conduction edges were within about 0.8 eV, as often high as low. MgO's was about 3 eV too low, and that of an oxide of Al and Ti 1.5 eV too high. So a change in the barrier for electrons between insulators was no better than predicting none.", "caveats": ["By our own rule, a cell is partly crystallised if its cations' strongest Bragg peak is over half a perfect crystal's. Glassy ones have 0.15 to 0.4 of it, and some lie between.", "The hybrid's gaps of these glasses can miss those of real films by about 2 eV either way. Silica's is 9.9 eV against a measured 8.9 (Afanas'ev and Stesmans, 2000), and MgO's barriers on GaN are 2.3 eV for holes and 0.1 for electrons, against a measured 1.2 and 2.8 (Supardan and colleagues, 2019)."], "quench_ps": 14.1, "partly_crystallised": false, "density_g_cm3": 6.317, "optical_permittivity_zz": 3.587, "gap_ev": {"r2scan": 3.136, "hse06": 3.958, "dielectric_dependent_pbe0": 4.911, "dielectric_dependent_pbe0_with_vibrations": 4.67}, "cations": {"Hf": {"anions_around": 5.286, "median_bond_angstrom": 2.054}, "Sr": {"anions_around": 6.095, "median_bond_angstrom": 2.578}}, "largest_force_left_ev_angstrom": 0.031, "structure_from_learned_potential": {"lattice_angstrom": [[11.927, 0.0, 0.0], [0.0, 11.927, 0.0], [0.0, 0.0, 11.927]], "sites_fractional": [["O", 0.0439, 0.0086, 0.8359], ["O", 0.5443, 0.5266, 0.8027], ["Sr", 0.1743, 0.1498, 0.9123], ["O", 0.4528, 0.2829, 0.5962], ["Hf", 0.634, 0.1253, 0.9777], ["Sr", 0.0014, 0.7907, 0.7919], ["N", 0.6897, 0.8823, 0.6021], ["Sr", 0.4426, 0.84, 0.5826], ["O", 0.0234, 0.7825, 0.1812], ["O", 0.8117, 0.9632, 0.4258], ["Hf", 0.4949, 0.1898, 0.4692], ["O", 0.7841, 0.5981, 0.9868], ["Sr", 0.1859, 0.7226, 0.0675], ["O", 0.4013, 0.6778, 0.6982], ["O", 0.5706, 0.8339, 0.4029], ["Hf", 0.7205, 0.3679, 0.497], ["Hf", 0.7605, 0.2668, 0.8002], ["Hf", 0.8504, 0.8325, 0.5512], ["O", 0.9167, 0.0095, 0.0371], ["Hf", 0.6453, 0.9734, 0.453], ["O", 0.8695, 0.699, 0.6521], ["Sr", 0.9078, 0.1162, 0.534], ["Sr", 0.1575, 0.0343, 0.6734], ["Hf", 0.4546, 0.144, 0.1829], ["O", 0.5803, 0.6276, 0.2099], ["O", 0.1307, 0.9891, 0.2876], ["O", 0.1156, 0.122, 0.4925], ["O", 0.897, 0.7394, 0.4138], ["N", 0.6775, 0.1973, 0.4644], ["N", 0.7985, 0.1752, 0.9602], ["Sr", 0.5282, 0.8732, 0.2056], ["N", 0.3129, 0.5827, 0.1978], ["O", 0.3705, 0.5839, 0.9389], ["Hf", 0.2154, 0.0458, 0.1495], ["N", 0.3144, 0.1829, 0.1001], ["O", 0.6149, 0.4976, 0.4771], ["O", 0.537, 0.7233, 0.0183], ["O", 0.7255, 0.8337, 0.1608], ["O", 0.4986, 0.0122, 0.0298], ["N", 0.6127, 0.2037, 0.1248], ["Sr", 0.4542, 0.4924, 0.6147], ["Hf", 0.6872, 0.2007, 0.284], ["Hf", 0.1396, 0.3888, 0.7784], ["Hf", 0.2443, 0.6518, 0.785], ["O", 0.9824, 0.9185, 0.5984], ["O", 0.1689, 0.241, 0.7137], ["O", 0.7203, 0.3643, 0.3017], ["Sr", 0.1155, 0.8034, 0.486], ["O", 0.5913, 0.2496, 0.87], ["Hf", 0.4938, 0.6821, 0.8439], ["Sr", 0.1738, 0.3393, 0.1325], ["O", 0.3268, 0.0482, 0.818], ["O", 0.5087, 0.4424, 0.0802], ["O", 0.7142, 0.3589, 0.6652], ["O", 0.652, 0.7231, 0.8107], ["O", 0.0957, 0.6274, 0.3961], ["O", 0.0835, 0.1521, 0.104], ["O", 0.319, 0.7817, 0.8797], ["Sr", 0.6924, 0.6659, 0.3822], ["Hf", 0.2143, 0.5291, 0.3277], ["O", 0.1473, 0.3588, 0.9367], ["O", 0.5069, 0.0378, 0.5419], ["O", 0.5892, 0.0488, 0.3023], ["Hf", 0.3832, 0.9329, 0.918], ["O", 0.8783, 0.4119, 0.4838], ["O", 0.1496, 0.7141, 0.6654], ["Sr", 0.9338, 0.3887, 0.2928], ["O", 0.8705, 0.1544, 0.7359], ["Hf", 0.9134, 0.1731, 0.0935], ["Sr", 0.4998, 0.4538, 0.3083], ["O", 0.4994, 0.883, 0.7964], ["Sr", 0.4334, 0.392, 0.8999], ["O", 0.3317, 0.1736, 0.425], ["O", 0.4971, 0.2551, 0.3096], ["O", 0.1462, 0.3776, 0.3329], ["Sr", 0.9867, 0.5607, 0.5717], ["Sr", 0.497, 0.122, 0.7287], ["O", 0.2502, 0.9344, 0.0337], ["O", 0.6668, 0.0423, 0.825], ["Hf", 0.6743, 0.881, 0.7689], ["O", 0.003, 0.466, 0.7435], ["Sr", 0.7128, 0.3939, 0.0623], ["O", 0.2687, 0.485, 0.7354], ["O", 0.1157, 0.6472, 0.8959], ["O", 0.8168, 0.6118, 0.2225], ["O", 0.2674, 0.9274, 0.52], ["O", 0.3536, 0.0159, 0.2548], ["Hf", 0.8845, 0.0368, 0.8706], ["Hf", 0.4452, 0.591, 0.0922], ["Sr", 0.7493, 0.5549, 0.7739], ["Hf", 0.973, 0.6599, 0.2669], ["O", 0.8314, 0.886, 0.8294], ["Hf", 0.7054, 0.6839, 0.1026], ["Sr", 0.2252, 0.3073, 0.5135], ["O", 0.3287, 0.4914, 0.4419], ["O", 0.8474, 0.1512, 0.2464], ["O", 0.0593, 0.5409, 0.1861], ["Sr", 0.9693, 0.5, 0.9729], ["Hf", 0.2349, 0.0429, 0.4074], ["O", 0.8114, 0.3945, 0.88], ["Sr", 0.8921, 0.9316, 0.2281], ["O", 0.927, 0.34, 0.1005]]}, "structure_after_r2scan": {"lattice_angstrom": [[11.561, 0.095, -0.019], [0.095, 12.438, 0.042], [-0.019, 0.042, 11.949]], "sites_fractional": [["O", 0.033, 0.0251, 0.83], ["O", 0.5528, 0.5224, 0.8186], ["Sr", 0.1694, 0.1535, 0.9032], ["O", 0.445, 0.2739, 0.593], ["Hf", 0.6198, 0.1255, 0.9795], ["Sr", 0.0125, 0.8057, 0.7934], ["N", 0.6846, 0.8711, 0.6008], ["Sr", 0.4391, 0.8337, 0.5903], ["O", 0.028, 0.7855, 0.1887], ["O", 0.8083, 0.9604, 0.4281], ["Hf", 0.5118, 0.188, 0.4734], ["O", 0.7892, 0.5915, 0.9953], ["Sr", 0.189, 0.7223, 0.0699], ["O", 0.4115, 0.668, 0.7006], ["O", 0.5602, 0.8337, 0.3931], ["Hf", 0.7274, 0.3795, 0.5076], ["Hf", 0.7511, 0.276, 0.8053], ["Hf", 0.8543, 0.8329, 0.5544], ["O", 0.8913, 0.0139, 0.0343], ["Hf", 0.6366, 0.9593, 0.4528], ["O", 0.8802, 0.7073, 0.657], ["Sr", 0.8979, 0.1159, 0.5268], ["Sr", 0.1512, 0.0424, 0.6652], ["Hf", 0.4391, 0.1516, 0.2211], ["O", 0.5881, 0.6139, 0.2103], ["O", 0.1249, 0.9938, 0.2813], ["O", 0.1229, 0.1256, 0.4828], ["O", 0.8996, 0.7427, 0.4191], ["N", 0.6927, 0.2184, 0.468], ["N", 0.7866, 0.1858, 0.9594], ["Sr", 0.5281, 0.8863, 0.1877], ["N", 0.3184, 0.5929, 0.206], ["O", 0.3658, 0.585, 0.9438], ["Hf", 0.2141, 0.0374, 0.1409], ["N", 0.3095, 0.1737, 0.1101], ["O", 0.6175, 0.5015, 0.4768], ["O", 0.5421, 0.7146, 0.0232], ["O", 0.7275, 0.8228, 0.1691], ["O", 0.5036, 0.9929, 0.9998], ["N", 0.5963, 0.1804, 0.1358], ["Sr", 0.4584, 0.4839, 0.62], ["Hf", 0.6891, 0.2099, 0.2864], ["Hf", 0.1436, 0.3883, 0.7727], ["Hf", 0.2464, 0.6466, 0.7894], ["O", 0.9906, 0.9176, 0.5959], ["O", 0.1668, 0.2485, 0.7027], ["O", 0.7236, 0.3646, 0.2771], ["Sr", 0.1253, 0.7984, 0.4887], ["O", 0.575, 0.2453, 0.8685], ["Hf", 0.499, 0.6698, 0.8495], ["Sr", 0.1628, 0.3194, 0.131], ["O", 0.3116, 0.0427, 0.8117], ["O", 0.5002, 0.4389, 0.086], ["O", 0.7079, 0.3762, 0.6707], ["O", 0.6538, 0.7265, 0.8132], ["O", 0.101, 0.6257, 0.4007], ["O", 0.0775, 0.1383, 0.0876], ["O", 0.3244, 0.7761, 0.8717], ["Sr", 0.6876, 0.6699, 0.3845], ["Hf", 0.2135, 0.5258, 0.3237], ["O", 0.1671, 0.3565, 0.93], ["O", 0.5159, 0.0409, 0.5491], ["O", 0.5798, 0.0652, 0.3281], ["Hf", 0.3777, 0.9273, 0.9052], ["O", 0.8839, 0.4289, 0.4834], ["O", 0.1559, 0.71, 0.6653], ["Sr", 0.9298, 0.4088, 0.2861], ["O", 0.8523, 0.1638, 0.7324], ["Hf", 0.9063, 0.1716, 0.0914], ["Sr", 0.5042, 0.4565, 0.3113], ["O", 0.4933, 0.8985, 0.7759], ["Sr", 0.4205, 0.394, 0.9079], ["O", 0.3486, 0.1612, 0.3944], ["O", 0.5077, 0.2707, 0.322], ["O", 0.1482, 0.3778, 0.3228], ["Sr", 0.9959, 0.5691, 0.5785], ["Sr", 0.4894, 0.1126, 0.7327], ["O", 0.2498, 0.9263, 0.0288], ["O", 0.6715, 0.0354, 0.8333], ["Hf", 0.6712, 0.879, 0.7688], ["O", 0.0045, 0.4728, 0.7515], ["Sr", 0.7087, 0.3928, 0.0629], ["O", 0.274, 0.4846, 0.7409], ["O", 0.1137, 0.6523, 0.8978], ["O", 0.8224, 0.6116, 0.2337], ["O", 0.2671, 0.9304, 0.5153], ["O", 0.3538, 0.0031, 0.2488], ["Hf", 0.866, 0.0432, 0.8665], ["Hf", 0.4475, 0.5878, 0.0966], ["Sr", 0.7626, 0.5591, 0.7824], ["Hf", 0.9778, 0.6668, 0.2744], ["O", 0.8354, 0.8911, 0.8207], ["Hf", 0.7096, 0.6787, 0.1089], ["Sr", 0.2347, 0.2981, 0.4962], ["O", 0.3275, 0.4814, 0.4418], ["O", 0.847, 0.1469, 0.2459], ["O", 0.0632, 0.5503, 0.1909], ["Sr", 0.9776, 0.4985, 0.9753], ["Hf", 0.2372, 0.039, 0.3983], ["O", 0.8128, 0.3957, 0.8831], ["Sr", 0.8927, 0.9345, 0.2254], ["O", 0.9386, 0.3317, 0.1015]]}, "run_times": ["r²SCAN and HSE06 on the channel's crystal in our DFT code (4 atoms): 11 s on 16 vCPUs (Intel Xeon).", "melt, quench and vibrations of the glass with PET-MAD, 6 runs (102 atoms): 2,044 to 2,172 s each on 4 vCPUs (AMD EPYC).", "r²SCAN relaxation of the glass in our DFT code, 6 runs (102 atoms): 205 to 390 s each on 16 vCPUs (AMD EPYC, Intel Xeon).", "levels of the glass in our DFT code, once with HSE06 and twice with dielectric-dependent PBE0, 6 runs (102 atoms): 421 to 715 s each on 16 vCPUs (AMD EPYC).", "melt and quench of the insulator on the channel with PET-MAD, 10 runs (283 atoms): 630 to 1,562 s each on 16 vCPUs (AMD EPYC).", "r²SCAN relaxation of the stack in our DFT code, 10 runs (373 atoms): 557 to 1,647 s each on 16 vCPUs (Intel Xeon)."]}